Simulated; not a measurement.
{"formula": "Ca2AsI", "space_group": "R-3m", "property": "large polarons", "method": {"name": "r²SCAN+rVV10, by Fröhlich's model and Feynman's solution of it, from the band masses, the Born charges and the vibrations at Γ, with the response to a field in r²SCAN", "program": "dft", "known_error": "In our tests on six simple semiconductors and halides, the electrons' coupling lay within 20% of the value that follows from measurements in five (listed by Devreese, arXiv:cond-mat/0004497) and was half of it in CuCl (whose measured phonon we took from memory), and holes, edges of d or f bands and compounds of Pb, Bi or Po weren't tested."}, "notes": ["Spin–orbit coupling is left out. Where an edge is made of the levels of As or I, other than s levels, it can change that carrier's mass severalfold, and the other values change with the mass.", "Masses are in electron masses, at the polar phonons' energy from each band edge, and α is the Fröhlich coupling. The model leaves out short-range forces, which can trap a carrier whatever its α.", "Here k is in the reciprocal vectors of the cell that is given.", "The remaining notes are on the crystal's structure and ground state.", "The gap in r²SCAN+rVV10 is typically 20 to 30% too narrow, by our tests."], "values": {"electron_frohlich_coupling": 1.42, "electron_polaron_binding_meV": 37, "electron_polaron_mass_m_e": 0.58, "hole_frohlich_coupling": 2.17, "hole_polaron_binding_meV": 57, "hole_polaron_mass_m_e": 2.1, "mean_longitudinal_polar_phonon_meV": 26}, "structure": {"cell": {"a": 4.361, "c": 22.166}, "sites": [["Ca", "6c", 0, 0, 0.2683], ["As", "3a", 0, 0, 0], ["I", "3b", 0, 0, 0.5]], "relaxed_in": "r²SCAN+rVV10", "starting_structure": "a measured one from the Crystallography Open Database"}, "ground_state": {"method": "r²SCAN+rVV10", "program": "dft", "energy_above_hull_meV_per_atom": 0, "magnetic_order": "none"}, "notes_on_the_results": {"notes": ["ε∞ is 5.67 and ε₀ is 11.2, and 1/ε∞ − 1/ε₀, as a mean over directions, is 0.0873. The longitudinal polar modes that screen most lie between 9 and 32 meV. One mean stands for them only roughly.", "Electrons, at the zone-boundary point k = (0, 0.5, 1): the conductivity mass is 0.43, and α uses ⟨√m⟩² = 0.48. Summed over the polar modes, α is 1.42, and with a mean phonon of 26 meV the length √(ħ/2mω) is 17.7 Å. The polaron is bound by 37.1 meV, and its mass is 0.58. With the band's anisotropy, the coupling is taken to add to the polaron's mass as α = 1.61 would in a round band. By direction and band, the masses run from about 0.31 to 1.4 or more, so one mass stands for them only roughly.", "Holes, at Γ: the conductivity mass is 1.4, and α uses ⟨√m⟩² = 1.1, over 2 bands. Summed over the polar modes, α is 2.17, and with a mean phonon of 26 meV the length √(ħ/2mω) is 11.6 Å. The polaron is bound by 57.2 meV, and its mass is 2.1. The bands' mixing, which is left out, would make the polaron heavier. By direction and band, the masses run from about 0.27 to 2.3 or more, so one mass stands for them only roughly."]}, "run_times": {"this_property": ["r²SCAN+rVV10 finite-difference Γ-point phonons with their ground state (4 atoms, 108 k-points): 19 s on 4 vCPUs (AMD EPYC).", "r²SCAN DFPT permittivity and Born charges with their ground state (4 atoms, 108 k-points, further k-points of its own for the field's response): 33 s on 4 vCPUs (Intel Xeon Platinum 8375C).", "r²SCAN+rVV10 single point with band energies, 2 runs (4 atoms, 81 k-points): 7 s (bands at 56 k-points) and 9 s (bands at 98 k-points) on 4 vCPUs (AMD EPYC).", "Together these used 4.5 vCPU-minutes."]}}